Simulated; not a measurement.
{"formula": "SbS", "space_group": "P-3m1", "property": "core-level shift in X-ray photoemission", "of": {"line": "Sb 3d", "reference": "antimony, in space group 166"}, "method": {"name": "r²SCAN without spin–orbit coupling, with a core electron lifted to the Fermi level on one atom in a supercell of 108 atoms, and the valence electrons relaxed (ΔSCF). Our own script subtracts the reference crystal's result", "program": "VASP 6.6.1", "known_error": "In our tests on 43 lines of metals it missed the measured shifts by 0.3 eV on average, and Pd's and Pt's in intermetallics were about 0.6 too high."}, "notes": ["The sites of Sb are numbered as the structure lists them, and a value without a site is the mean over its atoms.", "A positive shift is a higher binding energy than the reference's. The initial-state part is from the level's depth in the ground state, and the screening part is positive where the hole is screened less well than in the reference. Satellites, vibrations and surfaces are left out.", "The level's depth is from the crystal's own cell, and the screening part from two runs of the supercell with the same settings, with the hole and without. There the hole's atom is a species of its own, and the others may have softer PAW files.", "The reference was calculated at its measured structure."], "caution": "The crystal's structure or ground state is in some doubt; see the notes after the results.", "structure": {"cell": {"a": 3.955, "c": 22.839}, "sites": [["Sb", "2c", 0, 0, 0.1216], ["Sb", "2d", "1/3", "2/3", 0.2769], ["Sb", "2d", "1/3", "2/3", 0.5365], ["S", "2c", 0, 0, 0.3389], ["S", "2d", "1/3", "2/3", 0.0609], ["S", "2d", "1/3", "2/3", 0.8001]], "relaxed_in": "r²SCAN+rVV10", "starting_structure": "a calculated one from the Alexandria database"}, "values": {"binding_energy_from_the_fermi_level_eV": 528.84, "binding_energy_shift_eV": 0.64, "initial_state_part_eV": 0.23, "screening_part_eV": 0.41, "binding_energy_from_the_fermi_level_by_site_eV": {"Sb1": 529.41, "Sb2": 529.36, "Sb3": 527.75}, "binding_energy_shift_by_site_eV": {"Sb1": 1.21, "Sb2": 1.16, "Sb3": -0.45}, "initial_state_part_by_site_eV": {"Sb1": 0.77, "Sb2": 0.74, "Sb3": -0.83}, "screening_part_by_site_eV": {"Sb1": 0.44, "Sb2": 0.42, "Sb3": 0.38}, "counted_from": "the Fermi level", "reference_counted_from": "the Fermi level"}, "ground_state": {"method": "r²SCAN+rVV10", "program": "our DFT code", "energy_above_hull_meV_per_atom": 79, "magnetic_order": "none"}, "notes_on_the_results": {"notes": ["The supercell has few carriers with which to screen the hole at Sb3, and its Fermi level rises by 0.2 eV, so the energy may be too high by up to that much.", "The remaining notes are on the crystal's structure and ground state.", "Another structure of this formula, one built by analogy with a form of AsS, in space group C2/c, made of separate Sb₄S₄ molecules, lies 52 meV per atom below the crystal.", "The ground state's bands, in r²SCAN+rVV10, touch or overlap only slightly, and that functional can close a real gap."]}, "run_times": {"this_property": ["VASP, r²SCAN ground state with its core levels, 2 runs: 48 s (2 atoms, 3,584 k-points) and 3.7 min (12 atoms, 441 k-points) on 16 vCPUs (AMD EPYC).", "VASP, r²SCAN ΔSCF core-level binding energy from a ground state and a core-hole run, 4 runs: from 2.2 min (32 atoms, 3×3×3 k-mesh) to 34 min (108 atoms, 9 k-points) on 16 vCPUs (AMD EPYC), summing to 79 min.", "Together these used 22 vCPU-hours.", "Its runs, timed or not, include those on its reference."]}}